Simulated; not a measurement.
{"formula": "MgZnSe2", "space_group": "Pmn2_1", "property": "point defect", "of": {"defect": "Se vacancy", "site": ["Se", "2a", 0, 0.4262, 0.129]}, "method": {"name": "HSE06 supercell at one k-point, with the atoms held where r²SCAN+rVV10 left them after a search in PBEsol, and corrected for its size", "program": "VASP 6.6.1, with our DFT code for the band gap and the permittivities, and pydefect 0.10.1 for the correction", "known_error": "Seven anion vacancies' levels were 0.5 eV from measured ones on average."}, "notes": ["Charges from +2 to −4 were calculated, in a supercell of 48 atoms whose images lie 9.8 Å apart. There, at one mean-value k-point, away from Γ, VASP relaxed 21 defect structures with PBEsol, and then, with r²SCAN+rVV10, the best at each charge that the defect held. A relaxation stops, often at its first step in the second functional, once it is predicted to gain under 4 meV more in the first or 8 meV in the second, and that gain is counted. One that runs out of steps may have up to 50 meV left. The size correction (after Kumagai and Oba) uses a static permittivity of 7.6 to 8.2 by axis. Of two sites it is on the one that is lowest at a charge of +2, by 0.11 eV in PBEsol. Its other charges were started only there, and on another site its levels may differ.", "Only the nearest neighbours are listed, so longer bonds may be left out.", "The remaining notes are on the crystal's structure and ground state.", "The gap in r²SCAN+rVV10 is typically 20 to 30% too narrow, by our tests."], "caution": "Some of these results are doubtful; see the notes after them.", "values": {"host_band_gap_eV": 3.01, "stable_charges": [2, 0, -2], "further_charges_may_be_stable": true, "transition_levels": [{"charges": "+2/0", "above_valence_band_eV": 1.63, "below_conduction_band_eV": 1.38}, {"charges": "0/-2", "above_valence_band_eV": 3.01, "below_conduction_band_eV": 0.0}]}, "structure": {"cell": {"a": 4.079, "b": 7.131, "c": 6.657}, "sites": [["Mg", "2a", 0, 0.0864, 0], ["Zn", "2a", 0, 0.4209, 0.499], ["Se", "2a", 0, 0.0958, 0.6168], ["Se", "2a", 0, 0.4262, 0.129]], "relaxed_in": "r²SCAN+rVV10", "starting_structure": "a calculated one from the Alexandria database"}, "ground_state": {"method": "r²SCAN+rVV10", "program": "our DFT code", "energy_above_hull_meV_per_atom": 27, "magnetic_order": "none"}, "notes_on_the_results": {"notes": ["VASP then ran HSE06 on five of the defect's structures and on the perfect cell, with the atoms held. Those are the states that were stable in r²SCAN or might become so, and the hybrid hasn't tested any other charge. The valence-band top is the perfect cell's highest level, moved by r²SCAN's step from its k-point to the true top, and the gap of 3.0 eV is HSE06's by our DFT code.", "As the Fermi level rises through the gap, the defect's charge goes from +2 to 0, then −2. (+2/0) lies 1.63 eV above the valence-band top and 1.38 eV below the conduction-band bottom. It takes more than one electron at once (negative U), and there the charge +1 lies 0.31 eV higher. (0/−2) lies 3.01 eV above the valence-band top and 0.00 eV below the conduction-band bottom. It takes more than one electron at once, but there the charge −1 lies 0.00 eV higher, so near that a negative U isn't shown.", "Counting from the valence-band top, the study from r²SCAN+rVV10's energies, in the same gap, has (+2/0) at 1.51 eV; (0/−2) at 2.83 eV.", "At a charge of +2, its 3 nearest Zn (at first 2.47 Å away) move about 0.65 Å outwards, and its nearest Mg (at first 2.57 Å away) moves about 0.55 Å outwards. At a charge of 0, its 3 nearest Zn (at first 2.47 Å away) move by up to 0.6 Å outwards and 0.7 Å inwards, and its nearest Mg (at first 2.57 Å away) moves about 0.3 Å inwards. At a charge of −2, one Zn atom nearby moves 1.7 Å towards the site, and then has 2 Zn at 2.40 to 2.53 Å, 1 Se at 2.68 Å and 1 Mg at 2.89 Å.", "That near the conduction-band bottom, and at so high a charge, (0/−2) may not lie in the gap at all, given the error of the correction for the cell's size.", "HSE06 often makes so wide a gap too narrow, by a few tenths of an eV or, in the widest, by over 2 eV, so levels may lie further from one edge or both than is given, and one just inside the true gap may be missed.", "Another form of this crystal is 3 meV per atom lower, so this one may be unstable to a distortion that this supercell can't hold."]}, "run_times": {"this_property": ["Our DFT code, r²SCAN single point, 2 runs (8 atoms): 9 s (54 k-points) and 15 s (192 k-points) on 4 vCPUs (AMD EPYC).", "Our DFT code, r²SCAN single point with band energies, 3 runs (8 atoms): from 8 s (54 k-points, bands at 4 k-points) to 15 s (108 k-points, bands at 4 k-points) on 4 vCPUs (AMD EPYC), summing to 37 s.", "Our DFT code, HSE06 single point (8 atoms, 54 k-points): 28 s on 16 vCPUs (AMD EPYC).", "Our DFT code, r²SCAN DFPT Γ-point phonons, permittivity and Born charges with their ground state (8 atoms, 90 k-points, further k-points of its own for the field's response): 63 s on 16 vCPUs (AMD EPYC).", "pydefect, finite-size charge corrections, 27 runs: 1 to 3 s each on 4 vCPUs, summing to 56 s.", "Its runs, timed or not, include those on the perfect crystal, and the semilocal search for the defect's structures."]}}